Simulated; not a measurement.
{"formula": "GeSb2Te4", "space_group": "R3m", "property": "point defect", "of": {"defect": "Sn on Sb's site", "site": ["Sb", "3a", 0, 0, 0.4816]}, "method": {"name": "HSE06 supercell at one k-point, with the atoms held where r²SCAN+rVV10 left them after a search in PBEsol, and corrected for its size", "program": "VASP 6.6.1, with our DFT code for the band gap and the permittivities, and pydefect 0.10.1 for the correction", "known_error": "Twenty donors' levels were 0.13 eV from measured ones on average, but the eight deeper than 0.1 eV were 0.3 off and the worst 1.2."}, "notes": ["Only the nearest neighbours are listed, so longer bonds may be left out.", "A shallow level's depth isn't the hybrid's own, since the model takes its mass and permittivity from the study in r²SCAN.", "The remaining notes are on the crystal's structure and ground state.", "Without spin–orbit coupling, a narrow gap in r²SCAN+rVV10 of a compound of Sb, Te, Hg or Tl can be too wide as well as too narrow.", "With spin–orbit coupling a gap in r²SCAN+rVV10 is usually too narrow, so it needn't be nearer the real one than the gap without."], "caution": "Some of these results are doubtful; see the notes after them.", "structure": {"cell": {"a": 4.223, "c": 42.779}, "sites": [["Ge", "3a", 0, 0, 0], ["Sb", "3a", 0, 0, 0.2422], ["Sb", "3a", 0, 0, 0.4816], ["Te", "3a", 0, 0, 0.1081], ["Te", "3a", 0, 0, 0.3663], ["Te", "3a", 0, 0, 0.6164], ["Te", "3a", 0, 0, 0.8624]], "relaxed_in": "r²SCAN+rVV10", "starting_structure": "a calculated one from the Materials Project"}, "values": {"host_band_gap_eV": 0.4, "stable_charges": [0, -1], "transition_levels": [{"charges": "0/-1", "above_valence_band_eV": 0.0, "below_conduction_band_eV": 0.4, "kind": "shallow acceptor"}]}, "ground_state": {"method": "r²SCAN+rVV10", "program": "our DFT code", "energy_above_hull_meV_per_atom": 17, "magnetic_order": "none"}, "notes_on_the_results": {"notes": ["Charges from +1 to −1 were calculated, in a supercell of 49 atoms whose images lie 11.2 Å apart. There, at one mean-value k-point, away from Γ, VASP relaxed nine defect structures with PBEsol, and then, with r²SCAN+rVV10, the best at each charge that the defect held. A relaxation stops, often at its first step in the second functional, once it is predicted to gain under 4 meV more in the first or 8 meV in the second, and that gain is counted. One that runs out of steps may have up to 50 meV left. The size correction (after Kumagai and Oba) uses a static permittivity of 23 to 141 by axis, from our DFT code's perturbation theory with r²SCAN. That functional gives this crystal a direct gap of only 0.33 eV, so the permittivity is a rough one, from a coarse k-mesh that avoids the points of high symmetry. Of two sites it is on the one that is lowest at a charge of −1, by 0.01 eV in PBEsol. Its other charges were started only there, and on another site its levels may differ.", "VASP then ran HSE06 on two of the defect's structures and on the perfect cell, with the atoms held. Those are the states that were stable in r²SCAN or might become so, and the hybrid hasn't tested any other charge. The valence-band top is the perfect cell's highest level, moved by r²SCAN's step from its k-point to the true top, and the gap of 0.4 eV is HSE06's by our DFT code. Spin–orbit coupling is left out, and may narrow that gap by up to a few tenths of an eV.", "As the Fermi level rises through the gap, the defect's charge goes from 0 to −1. (0/−1) is shallow: no deeper state of its hole was found, and a hydrogen-like model with a calculated band mass of 0.25 free-electron masses binds it by under 0.01 eV. No positive state was found to be stable in the gap.", "Counting from the valence-band top, the study from r²SCAN+rVV10's energies, in the same gap, has (0/−1) shallow, under 0.01 eV from the valence-band top by a hydrogen-like model.", "At a charge of −1, it has 6 Te at 3.02 to 3.23 Å, where Sb had 6 Te at 2.98 to 3.17 Å.", "In HSE06 some of the charge is in a band at a charge of 0, so that state is left out.", "These further numbers aren't settled. A state at a charge of 0 isn't counted, since some of the charge is in a band. If it is counted, then by HSE06's own states, at 0 and −1, (0/−1) lies 0.23 eV inside the valence band. The energy of so spread a hole depends on the cell. At its one k-point, the perfect crystal's highest filled level lies 0.34 eV below the valence-band top, and the hole gains up to 0.08 eV by exchange with itself.", "The remaining notes are on the crystal's structure and ground state.", "The crystal's relaxation moved far from the starting structure.", "Another structure of this formula, one from Alexandria in space group R-3m, lies 9 meV per atom below the crystal."]}, "run_times": {"this_property": ["Our DFT code, r²SCAN single point, 2 runs (7 atoms): 5 s (49 k-points) and 11 s (196 k-points) on 4 vCPUs (AMD EPYC).", "Our DFT code, r²SCAN single point with band energies, 7 runs (7 atoms): from 9 s (100 k-points, bands at 4 k-points) to 18 s (121 k-points, bands at 88 k-points) on 4 vCPUs (AMD EPYC), summing to 84 s.", "Our DFT code, HSE06 single point with band energies, 2 runs (7 atoms, 100 k-points): 30 min (bands at 3 k-points) and 34 min (bands at 5 k-points) on 16 vCPUs (AMD EPYC).", "Our DFT code, r²SCAN DFPT permittivity and Born charges with their ground state (7 atoms, 49 k-points): 7.0 min on 4 vCPUs (AMD EPYC).", "Our DFT code, r²SCAN DFPT Γ-point phonons with their ground state (7 atoms, 49 k-points): 7.3 min on 16 vCPUs (AMD EPYC).", "pydefect, finite-size charge corrections, 9 runs: 2 to 3 s each on 4 vCPUs (AMD EPYC), summing to 21 s.", "Its runs, timed or not, include those on the perfect crystal, and the semilocal search for the defect's structures."]}}